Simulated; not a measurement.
{"formula": "SrF2", "space_group": "Fm-3m", "property": "relaxed structure and ground state", "method": {"name": "AM05", "program": "VASP 6.6.1", "in_general": "The crystal is relaxed with density functional theory in VASP, a plane-wave PAW code, using AM05, a GGA functional, with spin. DFT starts from a learned potential's guess (PET-MAD or PET-OMat) where that lies near the starting structure, and from the starting structure too where the guess goes far. A few collinear magnetic orders are tried wherever a moment survives, and the relaxation keeps the starting symmetry unless such an order lowers it. All this is at 0 K, for perfectly ordered crystals, without zero-point energy, spin–orbit coupling, a Hubbard U or long-range dispersion forces. VASP gives the energies, forces and stresses, and our own optimiser moves the atoms and the cell, with the stress corrected for the finite cutoff."}, "values": {"volume_Å3_per_atom": 16.22, "density_g_per_cm3": 4.29, "band_gap_eV": 7.02, "least_direct_gap_eV": 7.12, "magnetic_order": "none"}, "structure": {"cell": {"a": 5.795}, "sites": [["Sr", "4a", 0, 0, 0], ["F", "8c", 0.25, 0.25, 0.25]], "relaxed_in": "AM05", "starting_structure": "a measured one from the Crystallography Open Database", "before_relaxation": {"space_group": "Fm-3m", "cell": {"a": 5.8}, "sites": [["Sr", "4a", 0, 0, 0], ["F", "8c", 0.25, 0.25, 0.25]]}}, "measured": ["Measured at an unlisted temperature: a = 5.800 Å (Wyckoff, Crystal Structures, volume 1, 1963; COD 9009043). The relaxed volume is 0.3% smaller."], "notes_on_the_results": {"notes": ["Relaxed SrF₂: space group Fm-3m, 3 atoms in the primitive cell, 16.22 Å³ per atom, 4.29 g/cm³", "Neighbours: Sr has 8 F at 2.51 Å [SrF₈ cube]. F has 4 Sr at 2.51 Å.", "Elemental F couldn't be calculated in AM05, so there is no formation energy.", "Magnetism: no moments survive from a start with parallel spins.", "Band gap (AM05): 7.02 eV, indirect, from X to Γ. The least direct gap is 7.12 eV, at Γ."]}, "run_times": {"this_calculation": ["VASP, AM05 single point, 2 runs (3 atoms): 10 s (5×5×5 k-mesh, spin-polarised, light settings) and 12 s (432 k-points) on 16 vCPUs (AMD EPYC).", "The learned potential PET-OMat, finite-difference Hessian to precondition DFT's relaxation (3 atoms): 11 s on 4 vCPUs (Intel Xeon).", "VASP, AM05 relaxation (3 atoms, 5×5×5 k-mesh, 3 steps): 25 s on 16 vCPUs (AMD EPYC).", "VASP, AM05 single point with band energies (3 atoms, 6×6×6 k-mesh, bands at 51 k-points): 18 s on 16 vCPUs (AMD EPYC).", "Together these used 18 vCPU-minutes."]}}